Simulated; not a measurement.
{"property": "formation energy and charge levels of a defect in a 2D semiconductor or insulator", "host": "monolayer PtS₂ (1T)", "formula": "PtS2", "defect": "Re on a site of Pt", "symbol": "Re_Pt", "series": ["Atoms on a site of Pt, in monolayer PtS₂, with what is put in changing", "Monolayers with Re on the site of a cation, with the host changing"], "method": "Plane-wave PAW DFT in our DFT code, on a free-standing monolayer that repeats only in its plane, with no symmetry and no vibrations. r²SCAN+rVV10 made 66 rough relaxations in a cell of 36 sites at one k-point, from different sites, remade bonds, random moves and net spins, and from the lowest neutral shapes among 120 relaxations in a learned potential. The search had no starts from the learned potential PET-MAD. In 3,051 other cases its starts gave a neutral form over 0.1 eV (4% of a typical gap) below the other first starts' in 1.0%, and such a form of another defect in 2.4%. That test covered only neutral states. r²SCAN+rVV10 relaxed the lowest few at each charge in the main cell of 75 sites at Γ, and HSE06, which has no dispersion here, relaxed the lowest few of those, and each charge's shape at the next. r²SCAN+rVV10 also tried HSE06's lowest. rev-vdW-DF2 relaxed only r²SCAN+rVV10's lowest, or failing that HSE06's. Each of these three functionals has its own lattice, which is held. Forces were brought under 0.025 eV/Å. The charges from −2 to +2 were tried. The screened hybrid is a single point on HSE06's structure. It is r²SCAN with a share of exact exchange that follows the sheet's calculated screening, from 7% at short range to 100% at long range. Spin–orbit coupling is only in the values that name it, which are single points with any moment along the normal. Each listed charge's lowest state in the main cell was tested by our DFT code's search for lower electronic states. A charged cell is corrected to a lone defect by our own form of the dielectric-slab correction (after Komsa and others, Phys. Rev. X 4, 031044), with r²SCAN+rVV10's static polarisabilities and the far atoms' potentials.", "lab_check_and_known_error": "This kind missed its lab check for levels, sites and ionisation energies, and passed it for the type of doping. The levels were measured by tunnelling in Mo and W dichalcogenides on substrates, while these sheets are free, and are themselves uncertain by 0.1 to 0.35 eV. With spin–orbit shifts added, HSE06's one-electron levels missed 21 measured depths by 0.30 eV on average (14% of the gap, against a mark of 10%), mostly by being shallower, and ordered 87% of clearly different pairs rightly. Its charge transition levels missed 12 by 0.29 eV (15%), the screened hybrid's by 0.27 (14%), and both ordered only 55% rightly. HSE06 had the measured type of doping in 24 of 26 cases, and the site, shape or spin in 10 of 14, some of them measured on thicker crystals, and two hosts' ionisation energies missed by 3% on average. Before doubtful measurements were set aside those were 25 of 29, 10 of 15 and, for three hosts, 6%. No formation energy was checked against a measurement. In r²SCAN+rVV10, and mostly in Mo and W dichalcogenides, a cell about twice as large moved formation energies and levels by 0.02 eV on average (under 1% of the mean energy or gap), though a shallow carrier's can move by 0.2. In that functional VASP repeated 49 formation energies to 0.02 eV on average (0.7% of their mean size), and 99 levels to under 0.01 eV (0.3% of the gap). In 59 cases from across this kind, a search with three times the starts found an HSE06 state that was over 0.1 eV lower (4% of a typical gap) at 10 of 195 charges, by up to 0.85 eV, though at none in a Mo or W dichalcogenide.", "definitions": "A defect counts as named while its guests stay near their sites and no other atom leaves its own by most of a bond. Other defects of the same atoms, such as swaps, weren't searched in full. Charge transition levels are thermodynamic, between the lowest shapes and spins found at each charge, and include the weakly screened energy of charging a sheet in vacuum. Of the band gaps, only the screened hybrid's and G₀W₀'s have that energy too, so a level just beyond another method's edge (a negative depth) can be inside a free sheet's gap. The screened hybrid's depths can be a few tenths of an eV too large, as its gap is mostly wider than G₀W₀'s and lacks spin–orbit coupling. A substrate or a dielectric would narrow the gap, and make donors and acceptors shallower. A carrier spreads over the cell if its mean weight on the outer half of the atoms is over 60% of that on all. A charge that is only such a carrier isn't counted, and a method that doesn't hold a charge has no value for its levels. A defect that is positive at mid-gap acts as a donor, and one that is negative as an acceptor, while a neutral one may still be a deep trap. There two charges are given where a level lies within 0.1 eV, and a neutral defect's spread carrier counts as given up. The screening length is 2π times the in-plane polarisability. One-electron levels are Kohn–Sham eigenvalues above that method's valence band, aligned by the far atoms with no charge correction. They're among the ten bands on either side of the last filled one, less those that spread over the cell. Without spin or spin–orbit coupling each holds two electrons. HSE06's solid reservoirs have r²SCAN+rVV10's cells, which are scaled to its own minimum unless they hold layers, chains or molecules. In a limit that is rich in one of the host's elements, the monolayer sets the other's, and no further compound is considered. A method in which the monolayer is unstable against its elements has no such limits. Heights count from the bent sheet, and nearest atoms are in Å from the defect's middle, with z along the normal. Moments are Hirshfeld's. A small v is a vacancy.", "notes": ["HSE06 suits metals poorly, so its formation energies that rest on metallic Pt are less sure, though the levels don't rest on that. In HSE06, r²SCAN+rVV10 and rev-vdW-DF2 that metal has a cohesion of about 4.9, 6.1 and 5.9 eV an atom.", "HSE06 suits metals poorly, so its formation energies that rest on metallic Re are less sure, though the levels don't rest on that. In HSE06, r²SCAN+rVV10 and rev-vdW-DF2 that metal has a cohesion of about 6.8, 8.0 and 8.1 eV an atom.", "In HSE06 the level to the charge +2 lies well inside the valence band, and isn't listed.", "In HSE06 the level to the charge -2 lies well inside the conduction band, and isn't listed."], "host_values": {"lattice_constants_Å": {"HSE06": [3.525], "r²SCAN+rVV10": [3.524], "rev-vdW-DF2": [3.551]}, "bonds_in_HSE06_Å": {"Pt–S": [2.38]}, "band_gap_eV": {"HSE06": 2.69, "screened hybrid": 3.16, "r²SCAN+rVV10": 2.06, "rev-vdW-DF2": 1.76, "r²SCAN+rVV10 with spin–orbit coupling": 2.02, "G₀W₀ from r²SCAN, on HSE06's structure": 3.03}, "valence_band_from_the_vacuum_eV": {"HSE06": -7.02, "screened hybrid": -7.26, "r²SCAN+rVV10": -6.68, "rev-vdW-DF2": -6.56, "r²SCAN+rVV10 with spin–orbit coupling": -6.6}, "static_screening_length_in_r²SCAN+rVV10_Å": 37.1, "carriers_trapped_by_the_perfect_sheet": {"about": "In the same cells and methods, the sheet with no defect was searched for a pair of holes or of electrons that traps itself, from joined atoms and broken bonds, and in HSE06 for a single carrier, from a few distortions. A positive depth means that they are lower trapped than in the band, and a negative one that the state is metastable. No barrier to trapping was calculated, and none of this was checked against a measurement.", "states": [{"carriers": "an electron", "structure_in_HSE06": "No bond is made or broken. The largest moment is 0.37 μB, on Pt.", "transition": "(0/-1)", "below_the_conduction_band_eV": {"HSE06": -0.29, "screened hybrid": 0.0}}, {"carriers": "a hole", "structure_in_HSE06": "No bond is made or broken. The largest moment is 0.27 μB, on S.", "transition": "(+1/0)", "above_the_valence_band_eV": {"HSE06": -0.38}}]}, "formation_energy_eV_per_formula_unit": {"HSE06": -1.43, "r²SCAN+rVV10": -1.1, "rev-vdW-DF2": -0.99}}, "formation_energy_when_neutral_eV": {"from hcp Re and fcc Pt": {"HSE06": 0.8, "r²SCAN+rVV10": 0.84, "rev-vdW-DF2": 1.21}, "on the two limits": "They are lower bounds, since a guest's own compounds with the host's elements may form first, which can raise them by several eV.", "Pt-rich, with Re from hcp Re": {"HSE06": 0.8, "r²SCAN+rVV10": 0.84, "rev-vdW-DF2": 1.21}, "S-rich, with Re from hcp Re": {"HSE06": -0.64, "r²SCAN+rVV10": -0.26, "rev-vdW-DF2": 0.21}}, "charge_with_the_Fermi_level_at_mid_gap": {"HSE06": "0", "screened hybrid": "0", "r²SCAN+rVV10": "0", "rev-vdW-DF2": "0"}, "charges_stable_within_the_gap": {"HSE06": [1, 0, -1], "screened hybrid": [1, 0, -1]}, "charge_transition_levels": [{"transition": "(+1/0)", "from_the_vacuum_eV": {"HSE06": -6.74, "screened hybrid": -6.66, "r²SCAN+rVV10": -6.52, "rev-vdW-DF2": -6.29, "r²SCAN+rVV10 with spin–orbit coupling": -6.54}, "above_the_valence_band_eV": {"HSE06": 0.27, "screened hybrid": 0.6, "r²SCAN+rVV10": 0.16, "rev-vdW-DF2": 0.27, "r²SCAN+rVV10 with spin–orbit coupling": 0.06}, "below_the_conduction_band_eV": {"HSE06": 2.42, "screened hybrid": 2.56, "r²SCAN+rVV10": 1.91, "rev-vdW-DF2": 1.49, "r²SCAN+rVV10 with spin–orbit coupling": 1.95}}, {"transition": "(0/-1)", "from_the_vacuum_eV": {"HSE06": -4.5, "screened hybrid": -4.53, "r²SCAN+rVV10": -4.55, "rev-vdW-DF2": -4.78, "r²SCAN+rVV10 with spin–orbit coupling": -4.59}, "above_the_valence_band_eV": {"HSE06": 2.52, "screened hybrid": 2.74, "r²SCAN+rVV10": 2.13, "rev-vdW-DF2": 1.78, "r²SCAN+rVV10 with spin–orbit coupling": 2.01}, "below_the_conduction_band_eV": {"HSE06": 0.17, "screened hybrid": 0.42, "r²SCAN+rVV10": -0.06, "rev-vdW-DF2": -0.02, "r²SCAN+rVV10 with spin–orbit coupling": 0.0}}], "agreement_of_the_methods": "HSE06, r²SCAN+rVV10 and rev-vdW-DF2 agree on the sign of the formation energy from the elements, and span 0.41 eV, or 34% of the largest. HSE06, screened hybrid, r²SCAN+rVV10 and rev-vdW-DF2 agree on its charge at mid-gap. From the vacuum, the 4 functionals' (+1/0) levels span 0.45 eV, or 17% of HSE06's gap. From the vacuum, the 4 functionals' (0/-1) levels span 0.28 eV, or 10% of HSE06's gap.", "states": [{"charge": 1, "method": "HSE06", "net_spin_μB": 2, "structure": "One Re lies 0.30 Å sideways from a site of Pt, with 6 S at 2.32 (×2), 2.43 (×2) and 2.49 (×2) Å and 3 Pt at 3.09 and 3.42 (×2) Å.", "largest_moments_μB": ["Re 1.53", "S 0.07", "S 0.07"], "Bader_charges_e": ["Re +1.47"], "one_electron_levels_in_the_gap_eV": {"HSE06": ["0.01: up, filled, 61% on S, 21% on Pt, 18% on Re", "0.09: up, filled, 65% on S, 19% on Pt, 16% on Re", "1.54: up, empty, 47% on S, 39% on Re, 14% on Pt", "2.36: up, empty, 62% on S, 35% on Pt", "1.94 (×2): down, empty, 46% on Re, 38% on S, 17% on Pt", "2.14: down, empty, 44% on Re, 40% on S, 17% on Pt", "2.36: down, empty, 62% on S, 36% on Pt"], "r²SCAN+rVV10 with spin–orbit coupling": ["0.09: filled", "0.19: filled", "0.91: empty", "1.16: empty", "1.36: empty", "1.49: empty", "1.66 (×2): empty", "1.91 (×2): empty", "2.00 (×2): empty"]}, "charge_correction_eV": 0.79, "nearest_atoms": ["Re 0.00 0.00 0.00", "S -0.13 2.19 1.19", "S -1.83 1.21 -1.18", "S 1.70 -0.69 1.42", "S -0.24 -1.81 -1.42", "S 1.67 1.23 -1.26", "S -1.90 -0.82 1.26", "Pt 1.55 -2.67 0.00", "Pt -1.95 -2.82 -0.05", "Pt 3.42 0.28 0.05", "Pt -1.89 3.27 0.00", "Pt 1.62 3.28 -0.01", "Pt -3.65 0.24 0.01"], "next_states_found": [{"higher_by_eV": {"HSE06": 0.25}, "net_spin_μB": 0, "structure": "One Re lies 0.16 Å along the normal and 0.44 Å sideways from a site of Pt, with 6 S at 2.23, 2.35 (×2), 2.43 (×2) and 2.64 Å and 2 Pt at 3.08 Å."}]}, {"charge": 0, "method": "HSE06", "net_spin_μB": 3, "structure": "One Re lies on a site of Pt, with 6 S at 2.43 Å.", "largest_moments_μB": ["Re 2.26"], "Bader_charges_e": ["Re +1.47"], "one_electron_levels_in_the_gap_eV": {"HSE06": ["0.17 (×3): up, filled, 56% on S, 26% on Re, 18% on Pt", "2.42 (×2): down, empty, 44% on S, 33% on Re, 24% on Pt", "2.47: down, empty, 42% on S, 29% on Pt, 29% on Re"], "r²SCAN+rVV10 with spin–orbit coupling": ["0.06 (×2): filled", "0.17: filled", "0.30: filled", "0.33: filled", "1.59: empty", "1.76: empty", "1.80: empty"]}, "nearest_atoms": ["Re 0.00 0.00 0.00", "S 0.00 2.07 1.27", "S 1.79 1.03 -1.27", "S 1.79 -1.03 1.27", "S -1.79 -1.03 1.27", "S 0.00 -2.07 -1.27", "S -1.79 1.03 -1.27", "Pt 1.76 -3.05 0.00", "Pt -1.76 -3.05 0.00", "Pt -1.76 3.06 0.00", "Pt 3.53 0.00 0.00", "Pt 1.76 3.06 0.00", "Pt -3.53 0.00 0.00"]}, {"charge": -1, "method": "HSE06", "net_spin_μB": 2, "structure": "One Re lies on a site of Pt, with 6 S at 2.41 (×4) and 2.43 (×2) Å.", "largest_moments_μB": ["Re 1.60"], "Bader_charges_e": ["Re +1.27"], "one_electron_levels_in_the_gap_eV": {"HSE06": ["0.03: up, filled, 82% on S, 16% on Pt", "0.10: up, filled, 77% on S, 20% on Pt", "0.14: up, filled, 80% on S, 17% on Pt", "0.69: up, filled, 46% on S, 41% on Re, 13% on Pt", "0.73: up, filled, 44% on Re, 39% on S, 16% on Pt", "1.09: up, filled, 49% on Re, 39% on S, 12% on Pt", "0.04: down, filled, 84% on S, 15% on Pt", "0.11: down, filled, 77% on S, 20% on Pt", "0.15: down, filled, 80% on S, 18% on Pt", "1.78: down, filled, 48% on Re, 37% on S, 15% on Pt", "2.65: down, empty, 53% on S, 33% on Pt, 14% on Re"], "r²SCAN+rVV10 with spin–orbit coupling": ["0.09 (×2): filled", "0.22 (×2): filled", "0.64: filled", "0.72: filled", "0.97: filled", "1.59: filled", "1.89: empty", "1.95: empty"]}, "charge_correction_eV": 0.81, "nearest_atoms": ["Re 0.00 0.00 0.00", "S 1.79 1.06 -1.22", "S -1.79 -1.06 1.23", "S 0.02 2.08 1.23", "S -0.02 -2.08 -1.23", "S 1.79 -1.03 1.27", "S -1.79 1.04 -1.27", "Pt -1.75 3.05 -0.01", "Pt 1.75 -3.05 0.01", "Pt 3.52 0.01 0.01", "Pt -3.52 -0.01 -0.01", "Pt 1.78 3.08 0.00", "Pt -1.78 -3.08 0.00"]}], "run_times": ["r²SCAN+rVV10 single point in our DFT code (36 atoms): 13 s on 4 vCPUs (AMD EPYC).", "r²SCAN+rVV10 rough relaxations of the search, up to eight in turn, in our DFT code, 20 runs (36 atoms): 32 to 994 s each on 4 vCPUs (AMD EPYC, AMD EPYC 9755).", "relaxations with a learned potential, and not DFT (36 atoms): 9 s on one shared H100.", "r²SCAN+rVV10 single point in our DFT code, 7 runs (75 atoms): 23 to 172 s each on 16 vCPUs (AMD EPYC, AMD EPYC 9755).", "r²SCAN+rVV10 relaxation in our DFT code, 7 runs (75 atoms): 113 to 201 s each on 16 vCPUs (AMD EPYC 9755, Intel Xeon 6975P-C).", "HSE06 single point in our DFT code (75 atoms): 12 s on one H200.", "HSE06 relaxation in our DFT code, 9 runs (75 atoms): 13 to 36 s each on one H100.", "HSE06 search for a lower electronic state in our DFT code, 6 runs (75 atoms): 21 to 58 s each on one H100.", "r²SCAN+rVV10 search for a lower electronic state in our DFT code, 6 runs (75 atoms): 160 to 690 s each on 16 vCPUs (AMD EPYC 9755, Intel Xeon 6975P-C, Intel Xeon Platinum 8488C).", "screened hybrid single point in our DFT code (75 atoms): 20 s on one H200.", "screened hybrid single point with a search for a lower electronic state in our DFT code, 5 runs (75 atoms): 53 to 102 s each on one H100.", "rev-vdW-DF2 single point in our DFT code (75 atoms): 12 s on 16 vCPUs (AMD EPYC).", "rev-vdW-DF2 relaxation with a search for a lower electronic state in our DFT code, 5 runs (75 atoms): 98 to 178 s each on 16 vCPUs (AMD EPYC 9755, Intel Xeon 6975P-C, Intel Xeon Platinum 8488C).", "r²SCAN+rVV10 spin–orbit single point in our DFT code (75 atoms): 12 s on one H200.", "r²SCAN+rVV10 spin–orbit single point with a search for a lower electronic state in our DFT code, 5 runs (75 atoms): 21 to 26 s each on one H100."]}